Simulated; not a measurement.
{"formula": "Ca2MgGe2O7", "space_group": "P-42_1m", "property": "large polarons", "method": {"name": "r²SCAN, by Fröhlich's model and Feynman's solution of it, from the band masses, the Born charges and the vibrations at Γ", "program": "dft", "known_error": "In our tests on six simple semiconductors and halides, the electrons' coupling lay within 20% of the value that follows from measurements in five (listed by Devreese, arXiv:cond-mat/0004497) and was half of it in CuCl (whose measured phonon we took from memory), and holes, edges of d or f bands and compounds of Pb, Bi or Po weren't tested."}, "notes": ["Masses are in electron masses, at the polar phonons' energy from each band edge, and α is the Fröhlich coupling. The model leaves out short-range forces, which can trap a carrier whatever its α.", "Here k is in the reciprocal vectors of the cell that is given.", "The remaining notes are on the crystal's structure and ground state.", "The gap in r²SCAN is typically 20 to 30% too narrow, by our tests."], "caution": "Some of these results are doubtful; see the notes after them.", "values": {"electron_frohlich_coupling": null, "electron_polaron_binding_meV": null, "electron_polaron_mass_m_e": null, "hole_frohlich_coupling": null, "hole_polaron_binding_meV": null, "hole_polaron_mass_m_e": null, "mean_longitudinal_polar_phonon_meV": null}, "structure": {"cell": {"a": 7.982, "c": 5.143}, "sites": [["Ca", "4e", 0.1664, 0.6664, 0.4896], ["Mg", "2a", 0, 0, 0], ["Ge", "4e", 0.3554, 0.8554, 0.0595], ["O", "2c", 0, 0.5, 0.7952], ["O", "4e", 0.3605, 0.8605, 0.7246], ["O", "8f", 0.0864, 0.1726, 0.7775]], "relaxed_in": "r²SCAN", "starting_structure": "a calculated one from the Open Quantum Materials Database"}, "ground_state": {"method": "r²SCAN", "program": "dft", "energy_above_hull_meV_per_atom": 54, "magnetic_order": "none"}, "notes_on_the_results": {"notes": ["A vibration at Γ is imaginary, at 77i cm⁻¹, so the crystal would distort. That vibration's kinetic energy is 50% Ca and 46% O.", "ε∞ is 2.97. What follows is for the undistorted crystal, and leaves out any vibration that stays imaginary with the long wave's own field. By the others, 1/ε∞ − 1/ε₀, as a mean over directions, is 0.255. The longitudinal polar modes that screen most lie between 19 and 104 meV. One mean stands for them only roughly. Of all this, only ε∞ counts as a value.", "Electrons, at Γ: the conductivity mass is 0.44, and α uses ⟨√m⟩² = 0.44. Summed over the polar modes, α is 2.97, and with a mean phonon of 49 meV the length √(ħ/2mω) is 13.2 Å. The polaron is bound by 152 meV, and its mass is 0.83. None of these numbers for the electrons counts as a value, since the crystal would distort.", "Holes, at a point near k = (0.33, 0.3, 0.5): their bands are flat in some direction, so they have no mass, and the model doesn't apply."]}, "run_times": {"this_property": ["r²SCAN DFPT Γ-point phonons, permittivity and Born charges with their ground state (24 atoms, 24 k-points, further k-points of its own for the field's response): 32 s on 16 vCPUs (AMD EPYC).", "r²SCAN single point with band energies, 2 runs (24 atoms, 24 k-points): 12 s (bands at 49 k-points) and 35 s (bands at 197 k-points) on 16 vCPUs (AMD EPYC).", "r²SCAN single point with band energies (24 atoms, 24 k-points, bands at 1 k-point): 8 s on 4 vCPUs (AMD EPYC).", "Together these used 22 vCPU-minutes."]}}